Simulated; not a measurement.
{"formula": "GdTc2P2", "space_group": "I4/mmm", "property": "Mössbauer parameters", "of": {"nucleus": "155Gd"}, "method": {"name": "r²SCAN", "program": "dft", "known_error": "In our tests its isomer shifts missed 17 measured ones by 0.02 mm/s on average, of a range of 0.7."}, "notes": ["The parameters are for atoms at rest. Velocities are for the γ ray of 86.5 keV. The coupling is eQVzz, for the ground level's tabulated quadrupole moment Q of +1270 mb (Stone, IAEA, INDC(NDS)-0833, 2021).", "The isomer shift is against a source in SmPd₃, from the density at the nucleus by a straight line that is fitted to the measured shifts of 17 sites. Thirteen of those sites are in closely related silicides, and none is in an oxide. In our tests on three metals, Vzz was 0.4 to 1.6 times the measured one.", "Spin–orbit coupling is left out, which can move the gradients at and beside Gd. In our tests it moved some heavy elements' by next to nothing, and Bi's in Bi₂Se₃ by over half.", "The gradients are those of the magnetic state, whose order, uneven filling of the orbitals or slight distortion can give a site a gradient or an asymmetry that the structure's symmetry forbids.", "The remaining notes are on the crystal's structure and ground state.", "r²SCAN can choose the wrong magnetic order in a metal."], "caution": "The crystal's structure or ground state is in some doubt; see the notes after the results.", "values": {"sites": {"Gd": {"isomer_shift_mm_per_s": 0.48, "quadrupole_coupling_mm_per_s": -7.24, "Vzz_1e21_V_per_m2": -16.4, "asymmetry": 0, "Vzz_axis": "along c (towards a neighbouring P)"}}}, "structure": {"cell": {"a": 4.136, "c": 9.587}, "sites": [["Gd", "2a", 0, 0, 0], ["Tc", "4d", 0, 0.5, 0.25], ["P", "4e", 0, 0, 0.3663]], "relaxed_in": "r²SCAN", "starting_structure": "a guess, made by putting other elements into another crystal's structure, and relaxing or resizing it with learned potentials"}, "ground_state": {"method": "r²SCAN", "program": "dft", "energy_above_hull_meV_per_atom": 22, "magnetic_order": "ferromagnetic", "kind_of_order_is_decided_in_this_method": false}, "notes_on_the_results": {"notes": ["No hyperfine field is given, since in our tests at Eu and Gd its contact part was 3 to 8 times the whole measured field.", "The remaining notes are on the crystal's structure and ground state.", "The magnetic order is undecided, since the lowest states are too close to rank with confidence."]}, "run_times": {"this_property": ["r²SCAN single point with electric field gradients (5 atoms, 4,800 k-points, spin-polarised): 18 s on 16 vCPUs (AMD EPYC).", "r²SCAN single point with electric field gradients (5 atoms, 2,304 k-points, spin-polarised): 30 s on 4 vCPUs (AMD EPYC).", "Together these used 6.8 vCPU-minutes."]}}